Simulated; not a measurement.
{"formula": "C5H3N2S2", "space_group": "P2_1", "property": "effective masses", "method": {"name": "r²SCAN+rVV10 without spin–orbit coupling or phonons, as the bare bands' conductivity masses, averaged over each edge's carriers at 300 K", "program": "The DFT code and BoltzTraP2 26.3.1", "known_error": "We have no test on magnets or on crystals of molecules, whose masses depend strongly on the functional, and whose real carriers often hop as small polarons."}, "notes": ["A carrier's mass is the harmonic mean over directions.", "The distance to the next band is the least at one k-point, among the states within 0.1 eV of the edge.", "The moments are held in their order, which a real crystal may have lost at 300 K. Another order, even of nearly the same energy, can halve or double a heavy mass.", "Values are capped at 50 mₑ. A heavier mass is only rough, and the interpolation's noise can make it far too light.", "The remaining notes are on the crystal's structure and ground state.", "A measured crystal that otherwise matches it is reported with a distortion to a lower symmetry, which the calculated one lacks.", "r²SCAN+rVV10 can choose the wrong magnetic order, or give one to a crystal that really has none."], "caution": "Some of these results are doubtful; see the notes after them.", "values": {"electron_mass_mₑ": 1.5, "electron_masses_by_direction_mₑ": {"at 6° from a": 0.51, "at 6° from the normal to the ab plane": 9.7, "along b": "over 50"}, "electron_density_of_states_mass_mₑ": 5.8, "effective_density_of_conduction_states_at_300_K_per_cm3": 3.5e+20, "distance_to_the_next_conduction_band_of_its_spin_eV": 0.0, "hole_mass_mₑ": 1.6, "hole_masses_by_direction_mₑ": {"at 9° from a": 0.61, "at 9° from the normal to the ab plane": 5.5, "along b": 22}, "hole_density_of_states_mass_mₑ": 3.1, "effective_density_of_valence_states_at_300_K_per_cm3": 1.4e+20, "distance_to_the_next_valence_band_of_its_spin_eV": 0.0}, "structure": {"cell": {"a": 3.464, "b": 14.319, "c": 5.787, "beta": 104.62}, "sites": [["C", "2a", 0.0175, 0.9663, 0.6016], ["C", "2a", 0.073, 0.8723, 0.661], ["C", "2a", 0.1139, 0.0305, 0.7866], ["C", "2a", 0.224, 0.8484, 0.9037], ["C", "2a", 0.2633, 0, 0.0202], ["H", "2a", 0.0737, 0.1043, 0.7493], ["H", "2a", 0.0969, 0.4882, 0.5817], ["H", "2a", 0.3391, 0.05, 0.1661], ["N", "2a", 0.1094, 0.692, 0.6696], ["N", "2a", 0.3206, 0.9097, 0.0809], ["S", "2a", 0.02, 0.2772, 0.5273], ["S", "2a", 0.2666, 0.7277, 0.9477]], "relaxed_in": "r²SCAN+rVV10", "starting_structure": "a measured one from the Crystallography Open Database"}, "ground_state": {"method": "r²SCAN+rVV10", "program": "dft", "energy_above_hull_meV_per_atom": 342, "magnetic_order": "antiferromagnetic"}, "notes_on_the_results": {"notes": ["Electrons: 0.51 mₑ at 6° from a, 9.73 at 6° from the normal to the ab plane and 140 along b, with a harmonic mean of 1.46. Their density-of-states mass, with all bands and valleys, is 5.82 mₑ. At the edge's own wavevector, the next band of its spin lies 0.01 eV higher. Among the states within 0.1 eV of the edge, that vertical distance falls to zero.", "The gap of these bands, 0.66 eV, is well under HSE06's, 1.54, so their edges may be other states than the real ones, or have other shapes.", "The magnetic cell is twice as large as the crystal's primitive cell. That folds the bands, so the next band can be the same one, brought from another wavevector.", "The remaining notes are on the crystal's structure and ground state.", "Its volume ends 7% smaller than in the measured structure from which it began. The calculation leaves out thermal and zero-point expansion.", "The crystal's relaxation began in space group P2_1 with 48 atoms in the primitive cell, and ended within 0.03 Å of a smaller cell in that group.", "Where a spin is spread over several atoms, as here, the gap in r²SCAN+rVV10 was typically about half of HSE06's in our tests."]}, "run_times": {"this_property": ["r²SCAN+rVV10 single point with band energies, 5 runs (48 atoms, 80 k-points, spin-polarised): from 57 s (bands at 40 k-points) to 4.5 min (bands at 320 k-points) on 16 vCPUs, summing to 12 min.", "BoltzTraP2, band interpolation and Boltzmann transport (48 atoms, 8 bands, 401 irreducible k-points): 3 s on 4 vCPUs (Intel Xeon).", "Together these used 3.2 vCPU-hours."]}}